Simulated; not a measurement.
{"formula": "SmNiIn", "space_group": "P-62m", "property": "phonon spectrum", "method": {"name": "harmonic phonons by finite displacements in r²SCAN", "program": "Our DFT code for the forces and phonopy 4.13 for the interpolation, with our own scripts for the force constants and sums", "known_error": "In our tests on crystals that r²SCAN makes metals without moments, the entropy at 298 K was typically 2% from the measured one and at worst 13% too low (13 crystals), the highest optical frequency at Γ, without any longitudinal shift, typically 4% and at worst 14% (14), and the zone's boundary wasn't tested."}, "notes": ["The force constants are from frozen waves at 6 distinct wavevectors, on a superlattice that is at least 14 Å across.", "The electrons are smeared by 0.15 eV, which weakens any anomaly that comes from the Fermi surface.", "The sums over the modes are given whether or not the crystal survives to each temperature, and leave out anharmonicity, thermal expansion and the electrons' part.", "The sums also lack the part of the 4f electrons that are held in the core.", "The k-points can move a metal's low modes far: in our tests a denser mesh raised one by half in one metal, and made a large imaginary one real in another.", "An instability that the Fermi surface causes between the calculated wavevectors could be missed, as could a weak one to a uniform strain.", "The Debye temperature is that of a Debye spectrum with the same mean frequency, and can lie far from the usual one, which rests on the sound waves.", "The dispersion's lines are in the reciprocal axes of the conventional cell, and run from Γ up to the wave that doubles the primitive cell. A point with * is interpolated, which is least sure for the lowest branches, and can make a real mode imaginary.", "Our tests of these vibrations against measurement had no crystal with a partly filled 4f shell in the core.", "The remaining notes are on the crystal's structure and ground state.", "Sm is calculated as trivalent, with its 4f electrons held in the core, so their moment and levels are left out. Its PAW file is pslibrary's, regenerated with an added f projector that was set by agreement with VASP."], "caution": "The crystal's structure or ground state is in some doubt; see the notes after the results.", "structure": {"cell": {"a": 7.445, "c": 3.89}, "sites": [["Sm", "3f", 0.4142, 0, 0], ["Ni", "1a", 0, 0, 0], ["Ni", "2d", "1/3", "2/3", 0.5], ["In", "3g", 0.7519, 0, 0.5]], "relaxed_in": "r²SCAN", "starting_structure": "a calculated one from the Materials Project"}, "values": {"has_imaginary_modes": false, "highest_frequency_cm-1": 208, "optical_frequencies_at_gamma_cm-1": [79, 83, 83, 86, 86, 86, 102, 102, 117, 117, 122, 124, 124, 126, 130, 130, 131, 139, 142, 142, 157, 157, 160, 193], "frequencies_at_zone_boundary_cm-1": {"A": [44, 44, 76, 76, 80, 80, 86, 94, 98, 106, 106, 108, 110, 110, 120, 120, 121, 125, 125, 126, 126, 126, 148, 148, 163, 163, 207], "M": [47, 49, 58, 63, 67, 81, 83, 85, 98, 99, 110, 110, 117, 120, 123, 125, 128, 129, 129, 130, 130, 133, 137, 156, 162, 164, 193], "L": [54, 58, 66, 73, 74, 75, 85, 86, 91, 104, 105, 113, 113, 118, 121, 122, 122, 124, 125, 128, 136, 139, 140, 148, 155, 160, 208]}, "dispersion_cm-1": {"(ζ, 0, 0)": {"ζ = 0": [0, 0, 0, 79, 83, 83, 86, 86, 86, 102, 102, 117, 117, 122, 124, 124, 126, 130, 130, 131, 139, 142, 142, 157, 157, 160, 193], "ζ = 1/4*": [24, 32, 49, 68, 75, 80, 83, 86, 91, 102, 110, 112, 120, 120, 123, 124, 127, 129, 131, 133, 134, 135, 139, 158, 160, 162, 193], "ζ = 1/2": [47, 49, 58, 63, 67, 81, 83, 85, 98, 99, 110, 110, 117, 120, 123, 125, 128, 129, 129, 130, 130, 133, 137, 156, 162, 164, 193]}, "(ζ, ζ, 0)": {"ζ = 0": [0, 0, 0, 79, 83, 83, 86, 86, 86, 102, 102, 117, 117, 122, 124, 124, 126, 130, 130, 131, 139, 142, 142, 157, 157, 160, 193], "ζ = 1/3*": [55, 55, 55, 65, 69, 69, 87, 87, 97, 105, 105, 110, 114, 125, 125, 125, 125, 127, 129, 129, 133, 135, 135, 154, 164, 164, 193], "ζ = 1/2": [47, 49, 58, 63, 67, 81, 83, 85, 98, 99, 110, 110, 117, 120, 123, 125, 128, 129, 129, 130, 130, 133, 137, 156, 162, 164, 193]}, "(0, 0, ζ)": {"ζ = 0": [0, 0, 0, 79, 83, 83, 86, 86, 86, 102, 102, 117, 117, 122, 124, 124, 126, 130, 130, 131, 139, 142, 142, 157, 157, 160, 193], "ζ = 1/4": [47, 47, 67, 72, 72, 81, 81, 82, 83, 104, 104, 113, 115, 120, 120, 124, 124, 128, 129, 133, 133, 144, 144, 147, 159, 159, 199], "ζ = 1/2": [44, 44, 76, 76, 80, 80, 86, 94, 98, 106, 106, 108, 110, 110, 120, 120, 121, 125, 125, 126, 126, 126, 148, 148, 163, 163, 207]}}, "density_of_states": {"bin_width_cm-1": 20, "percent_of_modes": [0, 2, 7, 12, 12, 18, 30, 11, 4, 2, 2]}, "mean_frequency_cm-1": 112, "mean_frequency_by_element_cm-1": {"Sm": 94, "Ni": 128, "In": 114}, "debye_temperature_of_the_mean_frequency_K": 215, "widest_gap_cm-1": 29, "branch_groups": [{"branches": 26, "range_cm-1": [0, 164], "kinetic_energy_percent": {"Sm": 35, "In": 34, "Ni": 32}}, {"branches": 1, "range_cm-1": [193, 208], "kinetic_energy_percent": {"Ni": 72, "In": 27}}], "zero_point_energy_meV_per_atom": 20.9, "vibrational_free_energy_meV_per_atom": {"50 K": 20, "100 K": 14, "200 K": -13, "298 K": -51, "600 K": -213, "1000 K": -487}, "vibrational_entropy_J_per_K_mol_atoms": {"50 K": 6.0, "100 K": 17.2, "200 K": 32.5, "298 K": 42.1, "600 K": 59.3, "1000 K": 72.0}, "isochoric_heat_capacity_J_per_K_mol_atoms": {"50 K": 11.7, "100 K": 19.9, "200 K": 23.5, "298 K": 24.3, "600 K": 24.8, "1000 K": 24.9}, "isochoric_specific_heat_at_298_K_J_per_g_K": 0.225, "mean_on_site_force_constant_N_per_m": {"Sm": 88, "Ni": 60, "In": 97}, "rms_displacement_along_one_axis_at_298_K_Å": {"Sm": 0.093, "Ni": 0.103, "In": 0.092}, "rms_displacement_along_one_axis_at_0_K_Å": {"Sm": 0.037, "Ni": 0.049, "In": 0.039}, "rms_displacement_by_axis_at_298_K_Å": {"Sm": {"c": 0.091, "perpendicular to c": 0.094}, "Ni": {"c": 0.103, "perpendicular to c": 0.103}, "In": {"c": 0.098, "perpendicular to c": 0.089}}}, "ground_state": {"method": "r²SCAN", "program": "our DFT code", "energy_above_hull_meV_per_atom": 3, "magnetic_order_without_4f_moments": "none"}, "notes_on_the_results": {"notes": ["The zone's boundary is listed only where a wave doubles the cell. The softest mode there has 59% of its kinetic energy on Sm and 34% on In.", "The remaining notes are on the crystal's structure and ground state.", "Learned potentials relaxed some other structures of this formula and put them higher, and DFT didn't calculate them, so one may still be lower."]}, "run_times": {"this_property": ["Our DFT code, r²SCAN single point (9 atoms, 768 k-points): 75 s on 4 vCPUs (Intel Xeon).", "Our DFT code, r²SCAN single point, 39 runs: from 53 s (9 atoms, 768 k-points) to 10 min (36 atoms, 192 k-points) on 16 vCPUs, summing to 2.4 h.", "phonopy, phonon spectrum and thermal properties from given force constants (9 atoms): 2 s on 4 vCPUs (AMD EPYC).", "phonopy, phonon density of states from given force constants (9 atoms): 2 s on 4 vCPUs (AMD EPYC).", "phonopy, phonon dispersion from given force constants (9 atoms): 2 s on 4 vCPUs (AMD EPYC).", "Together these used 38 vCPU-hours."]}}